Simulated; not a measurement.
{"formula": "TiP2S6", "space_group": "Fdd2", "property": "Pockels effect", "method": {"name": "r²SCAN perturbation theory for χ⁽²⁾, the Raman tensors, the Born charges and the vibrations at Γ, in a clamped cell at 0 K and at low optical frequency", "program": "The DFT code, with our own scripts for combining those by Veithen, Gonze and Ghosez's formula", "known_error": "In our tests on ten bulk crystals with gaps over 1.5 eV in r²SCAN, a main entry was typically 16% from the measured one and 0.6 to 1.3 times it, but three or four times off against films of AlN and GaN, and other entries were rougher."}, "notes": ["r is in Voigt's notation, with x, y and z along a, b and c. Symmetry gives the entries that aren't listed, and all change sign in the inverted crystal.", "Each largest value is over all polarisations of the light and directions of the field. The field's sense, which isn't given, is the one that makes r positive, and its parts' signs follow that.", "A field E changes the refractive index n by −n³rE/2.", "The remaining notes are on the crystal's structure and ground state.", "The gap in r²SCAN is typically 20 to 30% too narrow, by our tests."], "caution": "The crystal's structure or ground state is in some doubt; see the notes after the results.", "structure": {"cell": {"a": 7.944, "b": 11.28, "c": 21.172}, "sites": [["Ti", "8a", 0, 0, 0], ["P", "16b", 0.1086, 0.0626, 0.1634], ["S", "16b", 0.0188, 0.2292, 0.1738], ["S", "16b", 0.0308, 0.2723, 0.3293], ["S", "16b", 0.016, 0.2157, 0.9864]], "relaxed_in": "r²SCAN", "starting_structure": "a measured one from the Crystallography Open Database"}, "values": {"largest_r_pm_per_V": 9.55, "largest_n3r_pm_per_V": 158, "largest_n3r_over_the_permittivity_along_the_field_pm_per_V": 12.6, "of_the_largest_r": {"light_polarised": "along b", "field": "along c", "electrons_part_pm_per_V": 5.39, "ions_part_pm_per_V": 4.16, "clamped_permittivity_along_the_field": 13.1, "vibrations_that_give_most": [{"frequency_cm-1": 287, "part_pm_per_V": 2.41, "kinetic_energy": "67% on S and 30% on Ti"}, {"frequency_cm-1": 241, "part_pm_per_V": 0.9, "kinetic_energy": "80% on S and 17% on Ti"}, {"frequency_cm-1": 385, "part_pm_per_V": -0.68, "kinetic_energy": "77% on S and 23% on P"}]}, "of_the_largest_n3r": {"light_polarised": "along c", "field": "along c", "refractive_index": 2.652, "r_pm_per_V": 8.46, "electrons_part_pm_per_V": 3.55, "ions_part_pm_per_V": 4.91, "vibrations_that_give_most": [{"frequency_cm-1": 287, "part_pm_per_V": 2.69, "kinetic_energy": "67% on S and 30% on Ti"}, {"frequency_cm-1": 241, "part_pm_per_V": 1.13, "kinetic_energy": "80% on S and 17% on Ti"}]}, "of_the_largest_n3r_over_the_permittivity": {"light_polarised": "at θ = 22° from z and φ = 90° from x", "field": "at θ = 60° from z and φ = −90° from x", "refractive_index": 2.593, "r_pm_per_V": 7.08, "electrons_part_pm_per_V": 3.59, "ions_part_pm_per_V": 3.48, "clamped_permittivity_along_the_field": 9.78, "vibrations_that_give_most": [{"frequency_cm-1": 274, "part_pm_per_V": 1.18, "kinetic_energy": "64% on S and 30% on P"}, {"frequency_cm-1": 287, "part_pm_per_V": 0.98, "kinetic_energy": "67% on S and 30% on Ti"}]}, "r_pm_per_V": {"r23": 9.55, "r33": -8.46, "r42": 6.85, "r13": 5.61, "r51": 2.24}, "electrons_parts_pm_per_V": {"r23": 5.39, "r33": -3.55, "r42": 4.07, "r13": 1.63, "r51": 0.98}, "ions_parts_pm_per_V": {"r23": 4.16, "r33": -4.91, "r42": 2.77, "r13": 3.98, "r51": 1.25}, "refractive_indices_for_light_polarised": {"along a": 2.063, "along b": 2.305, "along c": 2.652}}, "ground_state": {"method": "r²SCAN", "program": "dft", "energy_above_hull_meV_per_atom": 0, "magnetic_order": "none"}, "notes_on_the_results": {"notes": ["The electrons' response keeps r²SCAN's own gap, which is about 1.7 eV on its k-mesh, though a mesh can miss the band edges. The cell is clamped, as above its acoustic resonances, so the part that a piezoelectric strain adds is left out.", "The remaining notes are on the crystal's structure and ground state.", "Its volume ends 9% larger and its cell's a ends 7% longer than in the measured structure from which it began, which is beyond the usual error."]}, "run_times": {"this_property": ["r²SCAN DFPT Raman tensors and χ⁽²⁾ with their ground state (18 atoms, 24 k-points, further k-points of its own for the field's response): 2.9 min on 16 vCPUs (AMD EPYC).", "r²SCAN DFPT Γ-point phonons, permittivity and Born charges with their ground state (18 atoms, 32 k-points, further k-points of its own for the field's response): 57 s on 16 vCPUs (AMD EPYC).", "Together these used 62 vCPU-minutes."]}}